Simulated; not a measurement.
{"formula": "CaMn2(P2O7)2", "space_group": "P1", "property": "electronic permittivity and Born charges", "method": {"name": "HSE06 perturbation theory, with the ions held, on the structure from r²SCAN+U (U = 1.7 eV on Mn), in its magnetic order", "program": "dft", "known_error": "In our tests of HSE06 on 15 magnetic insulators, beside four in which it gave no value or didn't finish, the electronic permittivity was typically 6% from the measured one, and no crystal's mean error was much over 10%, except in two compounds of Eu, whose values were 20 and 51% too high."}, "notes": ["The indices and the reflectance, at normal incidence, hold well below the gap and above the vibrations, and the polarisability is by Clausius and Mossotti's relation. A single permittivity is a mean over directions, and the single index and the reflectance follow from the mean electronic permittivity. The principal indices are listed lowest first, and the birefringence is their spread.", "Tensors have x along a and y in the plane of a and b, and a Born tensor is that of the atom at its site's listed position, with a row for each direction of the field. An element's sites are numbered in the structure's order.", "The structure's stability wasn't tested in HSE06.", "The remaining notes are on the crystal's structure and ground state.", "In our tests on oxides, the gap in r²SCAN with a U missed measured ones by 0.5 eV on average, and was about as often too wide as too narrow.", "r²SCAN+U can choose the wrong magnetic order, or give one to a crystal that really has none."], "caution": "Some of these results are doubtful; see the notes after them.", "values": {"electronic_permittivity": 3.04, "refractive_index": 1.74, "principal_refractive_indices": [1.64, 1.776, 1.815], "birefringence": 0.175, "reflectance_below_the_gap": 0.074, "electronic_polarisability_Å3_per_formula_unit": 24.6, "electronic_permittivity_tensor": [[3.27, 0.05, -0.01], [0.05, 3.18, 0], [-0.01, 0, 2.69]], "born_charges_e": [{"site": "Ca", "mean": 2.6, "tensor": [[2.8, -0.14, -0.24], [-0.14, 2.28, 0.11], [-0.15, 0.05, 2.72]]}, {"site": "Mn1", "mean": 3.54, "tensor": [[4.12, 0.01, 0.04], [0.13, 3.8, -0.18], [-0.01, -0.1, 2.69]]}, {"site": "Mn2", "mean": 3.49, "tensor": [[3.94, 0.17, 0.04], [0.27, 4.02, -0.02], [-0.04, -0.01, 2.52]]}, {"site": "P1", "mean": 3.91, "tensor": [[4.53, 0.24, -0.09], [-0.23, 3.28, -0.06], [0.08, -0.12, 3.93]]}, {"site": "P2", "mean": 3.77, "tensor": [[3.44, 0.01, -0.01], [0.53, 4.39, 0.23], [0.03, 0.13, 3.47]]}, {"site": "P3", "mean": 3.94, "tensor": [[2.99, 0.18, -0.11], [0.47, 5.28, 0.14], [-0.14, 0.19, 3.56]]}, {"site": "P4", "mean": 4.03, "tensor": [[5.08, 0.51, -0.04], [-0.24, 3.41, 0.08], [-0.05, 0.05, 3.6]]}, {"site": "O1", "mean": -1.54, "tensor": [[-1.19, 0.02, -0.02], [0.12, -1.56, 0.68], [-0.1, 0.63, -1.86]]}, {"site": "O2", "mean": -1.57, "tensor": [[-1.52, 0.34, 0.41], [0.31, -1.68, -0.32], [0.47, -0.34, -1.52]]}, {"site": "O3", "mean": -1.91, "tensor": [[-1.51, -0.58, -0.16], [-0.93, -3.19, -0.1], [-0.19, 0.04, -1.03]]}, {"site": "O4", "mean": -1.76, "tensor": [[-0.95, 0.1, 0.02], [0.08, -1.64, -0.95], [0, -0.85, -2.68]]}, {"site": "O5", "mean": -1.92, "tensor": [[-3.26, 0.13, -0.7], [-0.04, -0.95, 0.17], [-0.56, 0.22, -1.55]]}, {"site": "O6", "mean": -1.89, "tensor": [[-1.24, 0.08, -0.2], [0.2, -2.9, 0.26], [-0.2, 0.03, -1.53]]}, {"site": "O7", "mean": -1.94, "tensor": [[-0.88, 0.12, -0.05], [0.4, -3.45, 0.26], [-0.03, 0.07, -1.49]]}, {"site": "O8", "mean": -1.83, "tensor": [[-0.97, 0.05, -0.03], [0.1, -1.77, -1.02], [0.01, -0.9, -2.76]]}, {"site": "O9", "mean": -1.97, "tensor": [[-3.65, 0.14, -0.89], [0.07, -0.98, -0.01], [-0.65, 0, -1.27]]}, {"site": "O10", "mean": -1.9, "tensor": [[-1.31, -0.78, 0.02], [-1.25, -3.43, -0.11], [0.01, -0.07, -0.95]]}, {"site": "O11", "mean": -1.6, "tensor": [[-2.29, 0.04, 0.44], [0.01, -1.29, 0.01], [0.5, 0.03, -1.22]]}, {"site": "O12", "mean": -1.64, "tensor": [[-1.34, 0.02, 0.04], [0.17, -1.7, 0.5], [-0.05, 0.42, -1.87]]}, {"site": "O13", "mean": -1.91, "tensor": [[-3.31, -0.25, 0.62], [0.02, -0.88, 0.22], [0.44, 0.33, -1.53]]}, {"site": "O14", "mean": -1.92, "tensor": [[-3.48, -0.4, 0.93], [-0.06, -1.04, 0.1], [0.63, 0.22, -1.25]]}]}, "structure": {"cell": {"a": 6.196, "b": 6.195, "c": 7.379, "alpha": 88.66, "beta": 65.09, "gamma": 82.62}, "sites": [["Ca", "1a", -0.0045, 0.0103, 0.0058], ["Mn", "1a", 0.2689, 0.4825, 0.1662], ["Mn", "1a", 0.591, 0.1831, 0.6934], ["P", "1a", 0.1314, 0.2227, 0.5827], ["P", "1a", 0.3763, 0.9732, 0.1918], ["P", "1a", 0.4753, 0.6935, 0.6807], ["P", "1a", 0.719, 0.4515, 0.2829], ["O", "1a", 0.1263, 0.4253, 0.4704], ["O", "1a", 0.2119, 0.7594, 0.7669], ["O", "1a", 0.2372, 0.7971, 0.1652], ["O", "1a", 0.265, 0.0243, 0.425], ["O", "1a", 0.2658, 0.2171, 0.717], ["O", "1a", 0.2989, 0.1729, 0.0912], ["O", "1a", 0.5457, 0.4856, 0.773], ["O", "1a", 0.568, 0.6361, 0.4466], ["O", "1a", 0.5873, 0.4378, 0.1497], ["O", "1a", 0.6197, 0.8733, 0.6885], ["O", "1a", 0.6377, 0.9122, 0.116], ["O", "1a", 0.7423, 0.2365, 0.3805], ["O", "1a", 0.8871, 0.1578, 0.7249], ["O", "1a", 0.9655, 0.5189, 0.1511]], "relaxed_in": "r²SCAN+U (U = 1.7 eV on Mn)", "starting_structure": "a calculated one from the Materials Project"}, "ground_state": {"method": "r²SCAN+U", "program": "dft", "energy_above_hull_meV_per_atom": 27, "magnetic_order": "ferrimagnetic"}, "notes_on_the_results": {"notes": ["Where the gap without exact exchange is narrow or closed, as it is here, HSE06's electronic permittivity can be far off.", "The remaining notes are on the crystal's structure and ground state.", "Its opposed Mn moments are equal, as in an antiferromagnet, and it counts as ferrimagnetic only because no symmetry relates their sites."]}, "run_times": {"this_property": ["HSE06 single point (21 atoms, 3×3×3 k-mesh, spin-polarised): 4.7 min on 16 vCPUs (Intel Xeon).", "HSE06 DFPT permittivity and Born charges with their ground state (21 atoms, 3×3×3 k-mesh, further k-points of its own for the field's response, spin-polarised): 8.1 min on 32 vCPUs (Intel Xeon).", "Together these used 5.6 vCPU-hours."]}}